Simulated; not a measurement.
{"formula": "IrAuZn2", "space_group": "P4/mmm", "property": "electric field gradients and quadrupole couplings", "method": {"name": "r²SCAN", "program": "dft", "known_error": "These runs use's own PAW data, which differ from the ground state's."}, "notes": ["The gradients are for atoms at rest. Vzz is the tensor's principal value of largest size. A coupling is the size of eQVzz/h, for the isotope's tabulated quadrupole moment Q (Stone, IAEA, INDC(NDS)-0833, 2021).", "Spin–orbit coupling is left out, which can move the gradients at and beside Ir and Au. In our tests it moved some heavy elements' by next to nothing, and Bi's in Bi₂Se₃ by over half."], "caution": "Some of these results are doubtful; see the notes after them.", "structure": {"cell": {"a": 4.062, "c": 3.49}, "sites": [["Ir", "1a", 0, 0, 0], ["Au", "1c", 0.5, 0.5, 0], ["Zn", "2e", 0, 0.5, 0.5]], "relaxed_in": "r²SCAN", "starting_structure": "a calculated one from the Alexandria database"}, "values": {"sites": {"Ir": {"Vzz_1e21_V_per_m2": 8.59, "asymmetry": 0.0, "isotope": "191Ir", "quadrupole_coupling_size_MHz": 170, "highest_NQR_line_MHz": 84.8}, "Au": {"Vzz_1e21_V_per_m2": 31.0, "asymmetry": 0.0, "Vzz_axis": "along c", "isotope": "197Au", "quadrupole_coupling_size_MHz": 410, "highest_NQR_line_MHz": 205}, "Zn": {"Vzz_1e21_V_per_m2": 4.75, "asymmetry": 0.07, "isotope": "67Zn", "quadrupole_coupling_size_MHz": 14.0, "highest_NQR_line_MHz": 4.2}}}, "ground_state": {"method": "r²SCAN", "program": "dft", "energy_above_hull_meV_per_atom": 7, "magnetic_order": "none"}, "notes_on_the_results": {"notes": ["By Löwdin's projections in the DFT code, Au's d orbitals hold 9.72 electrons, and dxy + dx²−y² − (dxz + dyz)/2 − dz² is −0.05, with z along the axis of Vzz. These counts move charge from anions to cations, so they compare only between sites with like neighbours, and to about 0.03 electron. A positive imbalance makes Vzz more positive, but uneven p orbitals, which aren't counted, often outweigh it.", "The gradient at Au is less sure than the known error says. Those of linear gold(I) were 11 to 38% too small, and those of square-planar gold(III) up to 1.9 mm/s off, most of all where the measured one is near zero.", "The gradient at Ir is less sure than the known error says.", "At Ir and Zn, a coarser mesh of k-points may change the gradient by up to a quarter, or by 0.04 × 10²¹ V/m² where it is small."]}, "run_times": {"this_property": ["r²SCAN single point with electric field gradients (4 atoms, 17,248 k-points): 68 s on 4 vCPUs (Intel Xeon).", "r²SCAN single point with electric field gradients on a coarser k-mesh as a check (4 atoms, 6,400 k-points): 38 s on 4 vCPUs (Intel Xeon).", "r²SCAN single point (4 atoms, 3,718 k-points): 20 s on 4 vCPUs (AMD EPYC).", "Together these used 8.4 vCPU-minutes."]}}